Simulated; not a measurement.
{"formula": "Sc6Co2Cu", "space_group": "Immm", "property": "altermagnetism and spin splitting", "method": {"name": "r²SCAN", "program": "dft", "known_error": "Its classing of a given order agreed with a second analysis for all 137 antiferromagnets in our tests, so it is as sure as the calculated order and structure."}, "notes": ["The remaining notes are on the crystal's structure and ground state.", "r²SCAN puts the magnetic metals Cr, Fe and Co too low in energy beside many of their compounds, so one that has been made can seem unstable, most of all where that element is among its competing phases.", "r²SCAN can give a metal moments that are too large, or that the real one lacks, and can choose the wrong order."], "caution": "The crystal's structure or ground state is in some doubt; see the notes after the results.", "structure": {"cell": {"a": 8.717, "b": 8.668, "c": 9.067}, "sites": [["Sc", "8l", 0, 0.19, 0.1716], ["Sc", "8m", 0.3074, 0, 0.2453], ["Sc", "8n", 0.321, 0.2756, 0], ["Co", "4e", 0.1674, 0, 0], ["Co", "4i", 0, 0, 0.379], ["Cu", "2b", 0, 0.5, 0.5], ["Cu", "2d", 0.5, 0, 0.5]], "relaxed_in": "r²SCAN", "starting_structure": "a calculated one from the Alexandria database"}, "values": {"is_altermagnet": false, "largest_spin_moment_within_a_sphere_μB": 0.62}, "ground_state": {"method": "r²SCAN", "program": "dft", "energy_above_hull_meV_per_atom": 53, "magnetic_order": "antiferromagnetic", "kind_of_order_is_decided_in_this_method": false}, "notes_on_the_results": {"notes": ["In the calculated order, spins are parallel out to 3.73 Å, and opposed in all of the Co1–Co2 pairs at 5.33 Å and in none of the Co1–Co1 pairs at 5.80 Å. An element's sites are numbered as they come in the structure. The real crystal's pattern can be another.", "It isn't an altermagnet, since a translation takes one spin's atoms to the other's, which makes the two spins' bands the same at every k-point. None of the orders that were searched is one.", "The remaining notes are on the crystal's structure and ground state.", "The magnetic order is undecided, since the lowest states are too close to rank with confidence."]}}